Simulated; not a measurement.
{"formula": "Pt2AgSn", "space_group": "P4/mmm", "property": "orbital make-up of the electronic states", "method": {"name": "r²SCAN, with Löwdin's projections of the states", "program": "our DFT code", "known_error": "In our tests on 61 crystals, our DFT code and VASP agreed within 0.05 eV on a centre and 1 point on a share nine times in ten, but another choice of orbitals often changes a share by 10 to 60% of itself, and typically moves a centre by 0.1 eV, or by 0.3 for an early metal's d and 0.7 for a metal's p."}, "notes": ["Our DFT code projects the states on free atoms' orbitals, made orthogonal by Löwdin's method, and our own script averages over energy, so counts and shares are approximate.", "A shell's centre is the mean energy of the middle 80% of its filled states, over all its element's atoms, and its marks are the means around their 10% and 90% points. Its count includes its share of the bonds, so a formally empty shell has one too.", "Energies are from the Fermi level, and states are counted down to −12 eV, or −17 for Sn 5s and Sn 5p. A shell may have gaps between its marks, so its centre is a mean and needn't be a level. Weight in a distant band can pull a mark far out, and the centre too.", "Densities of states are of both spins, and are converged to about 5%, except beside narrow peaks and in dips. Those at the Fermi level are averaged over about 0.1 eV, so beside a steep edge they take in its tail.", "The rest of the states lies in shells that aren't named, such as most elements' outer s, or in no orbital, as between the atoms. Most metals' empty p shells aren't projected on, so their neighbours' counts and shares take in part of that weight.", "These states are calculated without spin–orbit coupling, which would split Pt 5d and Sn 5p."], "values": {"filled_shells": {"Pt 5d": {"electrons_per_atom": 9.1, "centre_eV": -3.42, "lower_mark_eV": -5.9, "upper_mark_eV": -1.6}, "Ag 4d": {"electrons_per_atom": 9.8, "centre_eV": -5.15, "lower_mark_eV": -6.5, "upper_mark_eV": -2.9}, "Sn 5s": {"electrons_per_atom": 1.5, "centre_eV": -8.37, "lower_mark_eV": -10.6, "upper_mark_eV": -1.9}, "Sn 5p": {"electrons_per_atom": 2.7, "centre_eV": -4.95, "lower_mark_eV": -7.4, "upper_mark_eV": -1.0}}, "states_at_the_fermi_level_per_eV_per_atom": 0.31, "mean_states_per_eV_per_atom_in_ranges_from_the_fermi_level": {"−1.5 to 0 eV": 0.35, "−0.3 to 0 eV": 0.34, "0 to 0.3 eV": 0.32, "0 to 1.5 eV": 0.39}, "shares_at_the_fermi_level_percent": {"Pt 5d": 40, "Sn 5p": 34, "Ag 4d": 7, "Sn 5s": 4, "the rest": 15}, "states_at_the_fermi_level_per_eV_per_atom_of_its_element": {"Pt 5d": 0.25, "Ag 4d": 0.092, "Sn 5s": 0.051, "Sn 5p": 0.43}}, "structure": {"cell": {"a": 4.132, "c": 3.951}, "sites": [["Pt", "2e", 0, 0.5, 0.5], ["Ag", "1a", 0, 0, 0], ["Sn", "1c", 0.5, 0.5, 0]], "relaxed_in": "r²SCAN", "starting_structure": "a calculated one from the Alexandria database"}, "ground_state": {"method": "r²SCAN", "program": "our DFT code", "energy_above_hull_meV_per_atom": 100, "magnetic_order": "none"}, "notes_on_the_results": {"notes": ["Within 1.5 eV of the Fermi level the density of states, per eV and atom and averaged over about 0.1 eV, is highest (1.22) at the lower end of that range. Within 1.5 eV of the Fermi level it is lowest (0.14) at −1.00 eV."]}, "run_times": {"this_property": ["Our DFT code, r²SCAN single point with density of states (4 atoms, 9×9×9 k-mesh, 4,352-point k-mesh for the density of states): 17 s on 4 vCPUs (AMD EPYC)."]}}